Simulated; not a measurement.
{"formula": "Ba2Nb15O32", "space_group": "R-3", "property": "pair of antisites", "of": {"defect": "Ba and Nb on each other's sites", "ends_as": "another defect, in which an exchanged atom lies far from the site that it was given", "charge": 0}, "method": {"name": "r²SCAN supercell, relaxed in a fixed cell", "program": "dft", "known_error": "It wasn't checked against measurement; in seven tests a larger cell changed it by up to 0.34 eV, and may change it by more where the two atoms aren't neighbours or leave their sites."}, "notes": ["Two nearby atoms of unlike elements, from among Ba and Nb, were exchanged in a ferromagnetic supercell of 147 atoms that repeats every 12.7 Å, and all atoms were relaxed in the fixed cell.", "An element's sites are numbered in the order in which the structure lists them.", "The remaining notes are on the crystal's structure and ground state.", "Without a U, r²SCAN can turn an insulating oxide or halide with moments into a metal.", "r²SCAN can give a metal moments that are too large, or that the real one lacks, and can choose the wrong order."], "caution": "Some of these results are doubtful; see the notes after them.", "values": {"energy_to_exchange_two_nearby_atoms_eV": 5.55}, "structure": {"cell": {"a": 7.804, "c": 35.6}, "sites": [["Ba", "6c", 0, 0, 0.3617], ["Nb", "3a", 0, 0, 0], ["Nb", "6c", 0, 0, 0.1393], ["Nb", "18f", 0.0233, 0.2167, 0.533], ["Nb", "18f", 0.0685, 0.4786, 0.4003], ["O", "6c", 0, 0, 0.238], ["O", "18f", 0.014, 0.2175, 0.0321], ["O", "18f", 0.031, 0.2328, 0.4316], ["O", "18f", 0.0577, 0.2344, 0.2934], ["O", "18f", 0.0622, 0.2353, 0.8959], ["O", "18f", 0.0705, 0.2396, 0.1668]], "relaxed_in": "r²SCAN", "starting_structure": "a calculated one from the Materials Project"}, "ground_state": {"method": "r²SCAN", "program": "dft", "energy_above_hull_meV_per_atom": 0, "magnetic_order": "ferromagnetic"}, "notes_on_the_results": {"notes": ["The cheapest pair is Ba–Nb1 (4.62 Å), whose exchange takes 5.55 eV.", "The exchanged Nb ends 1.2 Å from the site that it was given, so the energy is that of what the swap turns into, and not of a plain pair of antisites. The distances that shorten by 0.4 Å or more, to under 3.6 Å, are 1 Nb–O from 3.13 to 1.86 Å, 1 Nb–Nb from 3.86 to 2.70 Å, 3 Nb–O from 2.94 to 2.03 Å, 2 Ba–O from 3.13 to 2.67 Å, 1 Nb–Nb from 3.86 to 3.13 Å, 1 Nb–Nb from 3.86 to 3.30 Å and 7 more, which may include new bonds. Besides, 1 Nb and 2 O move by 0.6 to 1.2 Å.", "It changes the crystal's net moment by −1.82 μB. The supercell loses most of its net moment, so a lone defect's effect on the moment may be very different.", "A learned potential (PET-OMat) gave DFT its first guesses. It also pushed the atoms around this pair to look for other minima, and the lowest that it reached in that way led DFT to a higher form. Also relaxed: Ba–Nb4 (3.86 Å), 0.13 eV higher; Ba–Nb1 (4.62 Å) from a pushed guess, 0.27 eV higher; Ba–Nb4 (3.76 Å), 0.57 eV higher. Part of that comparison is only on the relaxation's coarser k-points. Further pairs were relaxed only with that potential, which puts Ba–Nb2 (5.99 Å) and Ba–Nb3 (4.08 Å) higher, though it can misrank them.", "The remaining notes are on the crystal's structure and ground state.", "The ground state's Fermi level lies less than 0.1 eV above a gap of about 1.1 eV, with 1 electron between them for every 49 atoms."]}, "run_times": {"this_property": ["Choice of a supercell: 1 s on 16 vCPUs (AMD EPYC).", "The learned potential PET-OMat, relaxations of a supercell with an antisite pair (147 atoms, 5 defect positions): 1.9 min on 16 vCPUs (Intel Xeon).", "r²SCAN relaxation in a fixed cell, 7 runs (147 atoms, 8 k-points, spin-polarised): from 7.9 min (9 steps) to 13 min (13 steps) on 16 vCPUs (AMD EPYC), summing to 72 min.", "r²SCAN single point, 12 runs (spin-polarised): from 45 s (49 atoms, 24 k-points) to 5.7 min (49 atoms, 300 k-points) on 16 vCPUs (AMD EPYC), summing to 41 min.", "r²SCAN single point, 2 runs (147 atoms, 100 k-points): 11 min and 64 min (spin-polarised) on 32 vCPUs.", "Together these used 71 vCPU-hours.", "Its runs, timed or not, include those on the perfect crystal."]}}